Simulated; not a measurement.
{"formula": "Ca8Bi5As", "space_group": "I-4", "property": "orbital make-up of the electronic states", "method": {"name": "r²SCAN+rVV10, with Löwdin's projections of the states", "program": "our DFT code", "known_error": "In our tests on 61 crystals, our DFT code and VASP agreed within 0.05 eV on a centre and 1 point on a share nine times in ten, but another choice of orbitals often changes a share by 10 to 60% of itself, and typically moves a centre by 0.1 eV, or by 0.3 for an early metal's d and 0.7 for a metal's p."}, "notes": ["Our DFT code projects the states on free atoms' orbitals, made orthogonal by Löwdin's method, and our own script averages over energy, so counts and shares are approximate.", "A shell's centre is the mean energy of the middle 80% of its filled states, over all its element's atoms, and its marks are the means around their 10% and 90% points. Its count includes its share of the bonds, so a formally empty shell has one too.", "Energies are from the Fermi level, and states are counted down to −17 eV. A shell may have gaps between its marks, so its centre is a mean and needn't be a level. Weight in a distant band can pull a mark far out, and the centre too.", "Densities of states are of both spins, and are converged to about 5%, except beside narrow peaks and in dips. Those at the Fermi level are averaged over about 0.1 eV, so beside a steep edge they take in its tail.", "The rest of the states lies in shells that aren't named, such as most elements' outer s, or in no orbital, as between the atoms. Most metals' empty p shells aren't projected on, so their neighbours' counts and shares take in part of that weight.", "The empty d shell of Ca is projected on for the shares, and not for the counts.", "The d shell of Ca is wide enough to take in part of the neighbours' states, so its weight at the Fermi level can be too high.", "These states are calculated without spin–orbit coupling, which would split Bi 6p."], "caution": "The crystal's structure or ground state is in some doubt; see the notes after the results.", "structure": {"cell": {"a": 9.447, "c": 9.543}, "sites": [["Ca", "8g", 0.0703, 0.1922, 0.3024], ["Ca", "8g", 0.0741, 0.3297, 0.9594], ["Bi", "2a", 0, 0, 0], ["Bi", "8g", 0.122, 0.2519, 0.6308], ["As", "2c", 0, 0.5, 0.25]], "relaxed_in": "r²SCAN+rVV10", "starting_structure": "a calculated one from the Alexandria database"}, "values": {"filled_shells": {"Bi 6s": {"electrons_per_atom": 1.8, "centre_eV": -10.03, "lower_mark_eV": -10.4, "upper_mark_eV": -9.2}, "Bi 6p": {"electrons_per_atom": 4.7, "centre_eV": -1.4, "lower_mark_eV": -2.8, "upper_mark_eV": -0.3}, "As 4s": {"electrons_per_atom": 1.8, "centre_eV": -9.58, "lower_mark_eV": -9.7, "upper_mark_eV": -9.0}, "As 4p": {"electrons_per_atom": 4.9, "centre_eV": -1.49, "lower_mark_eV": -2.7, "upper_mark_eV": -0.6}}, "states_at_the_fermi_level_per_eV_per_atom": 0.62, "mean_states_per_eV_per_atom_in_ranges_from_the_fermi_level": {"−1.5 to 0 eV": 0.87, "−0.3 to 0 eV": 0.61, "0 to 0.3 eV": 0.4, "0 to 1.5 eV": 0.096}, "shares_at_the_fermi_level_percent": {"Bi 6p": 67, "Ca 3d": 26, "As 4p": 4, "the rest": 3}, "states_at_the_fermi_level_per_eV_per_atom_of_its_element": {"Ca 3d": 0.28, "Bi 6s": 0.006, "Bi 6p": 1.16, "As 4s": 0.005, "As 4p": 0.32}}, "ground_state": {"method": "r²SCAN+rVV10", "program": "our DFT code", "energy_above_hull_meV_per_atom": 19, "magnetic_order": "none"}, "notes_on_the_results": {"notes": ["Within 1.5 eV of the Fermi level the density of states, per eV and atom and averaged over about 0.1 eV, is highest (1.21) at −1.45 eV. It stays above half of that from −1.78 to −1.27 eV, which reaches beyond those 1.5 eV. Within 1.5 eV of the Fermi level it is lowest (0.000) at +1.30 eV.", "The remaining notes are on the crystal's structure and ground state.", "The ground state's Fermi level lies about 0.7 eV below a gap of about 1.3 eV, with 2 holes between them for every 14 atoms.", "Spin–orbit coupling takes the ground state's density of states at the Fermi level from 0.62 to 0.35 per eV per atom. So large a change may come from a sharp peak, and is then unreliable."]}, "run_times": {"this_property": ["Our DFT code, r²SCAN+rVV10 single point with density of states, 2 runs (14 atoms, 6×6×6 k-mesh, 10×10×10 k-mesh for the density of states): 76 s to 1.8 min each on 16 vCPUs (AMD EPYC).", "Of these, the runs added for the analysis of the shells (methods run: r²SCAN+rVV10) used 20 vCPU-minutes.", "Of these, the runs added for the analysis of the Fermi level (methods run: r²SCAN+rVV10) used 29 vCPU-minutes.", "A calculation may also rest on runs that weren't added for it."]}}